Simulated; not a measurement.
{"formula": "SrPd2Sb2", "space_group": "P4/nmm", "property": "surface energy and work function", "of": {"face": "(1 0 1)", "terminations": ["Sr, with Sr at 0.08 Å beneath it as cut", "PdSb, with PdSb at 0.54 Å and PdSb at 1.60 Å beneath it as cut"]}, "method": {"name": "r²SCAN on a slab", "program": "dft", "known_error": "In our r²SCAN tests, work functions were 0.2 eV too low on average and up to 0.7 (37 faces of 16 crystals), and five elements' mean surface energies within 21% of measurement; compounds' are untested."}, "notes": ["The surface stress is rough: in our test on one face of a metal, it went from 0.8 to 1.9 N/m with the mesh and the thickness.", "The cut breaks 14.6 Sr–Pd (3.49 to 3.59 Å), 14.6 Sr–Sb (3.52 to 3.64 Å), 7.3 Pd–Sb (2.70 to 2.71 Å) and 3.7 Pd–Pd (3.30 Å) bonds per nm², for the two new faces together.", "The slab's two sides differ, so its energy and stress are their means, and any pair of numbers is in the order of the terminations.", "The slab is bare and stoichiometric. A learned potential (PET-OMat) chose its cut and starting positions, from which r²SCAN relaxed it, with its middle held. A reconstruction may have been missed, and no other thickness was tried.", "The values leave out spin–orbit coupling."], "structure": {"origin_choice": 2, "cell": {"a": 4.667, "c": 10.771}, "sites": [["Sr", "2c", 0.25, 0.25, 0.2407], ["Pd", "2a", 0.75, 0.25, 0], ["Pd", "2c", 0.25, 0.25, 0.6279], ["Sb", "2b", 0.75, 0.25, 0.5], ["Sb", "2c", 0.25, 0.25, 0.8735]], "relaxed_in": "r²SCAN", "starting_structure": "a calculated one from the Materials Project", "slab": {"atoms": 30, "thickness_A": 12.8, "surface_cell": {"a": 4.67, "b": 11.74, "gamma": 90.0}}}, "values": {"mean_surface_energy_J_per_m2": 0.8, "work_function_eV": [2.27, 4.81], "mean_tensile_surface_stress_averaged_over_directions_N_per_m": 0.8, "outer_atoms_move_out_from_slab_middle_A": [{"Sr": -0.38}, {"Sb": -0.04, "Pd": -0.54}]}, "ground_state": {"method": "r²SCAN", "program": "dft", "energy_above_hull_meV_per_atom": 0, "magnetic_order": "none"}, "notes_on_the_results": {"notes": ["Another cut of this face gives 0.74 J/m².", "Another cut of this face gives 0.75 J/m²."]}, "run_times": {"this_property": ["The learned potential PET-OMat, first guess at the structure, which DFT may not use (10 atoms): 8 s on 4 vCPUs (Intel Xeon).", "The learned potential PET-OMat, screening and relaxations of candidate slabs, 4 runs (at most 112 atoms): from 31 s (1 face) to 4.1 min (13 faces) on 16 vCPUs, summing to 6.2 min.", "r²SCAN relaxation in a fixed cell, 6 runs (cell with vacuum): from 12 s (10 atoms, 64 k-points, 4 steps) to 3.9 min (30 atoms, 32 k-points, 5 steps) on 16 vCPUs, summing to 10 min.", "r²SCAN single point, 10 runs: from 17 s (10 atoms, 1,008 k-points) to 2.3 min (60 atoms, 30 k-points, cell with vacuum) on 16 vCPUs, summing to 9.3 min.", "r²SCAN single point (10 atoms, 144 k-points, cell with vacuum): 33 s on 4 vCPUs (AMD EPYC).", "Together these used 6.9 vCPU-hours.", "These runs were for 6 cuts of its faces together."]}}